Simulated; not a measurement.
{"material": "amorphous Ga₄₆In₃₅Sn₁₉ oxide", "nominal_atomic_percent": {"Ga": 17.73, "In": 13.49, "O": 61.46, "Sn": 7.32}, "how_its_cells_were_made": "The learned potential PET-MAD-S 1.6 cooled 6 melts of about 98 atoms (starting temperature 2900 to 3900 K) at 65 to 86 K/ps, with its pressure corrected to DFT's, to 45% of their starting temperature, and then to 300 K in a few ps. VASP, in r²SCAN+rVV10 without spin, then relaxed each glass's atoms and volume at 0 K. Springs kept the hot anions from pairing. So fast a quench leaves more disorder than a real glass has, and the composition may really crystallise or unmix.", "cells": 6, "density": {"method": "The volume that VASP's r²SCAN+rVV10 gave after the learned potential's quench.", "known_error": "It was 4% from the measured density (root mean square) in 45 oxide glasses and dense films.", "g_per_cm3": 6.12}, "thermal_conductivity": {"method": "Calculated by the harmonic theory of Allen and Feldman, in r²SCAN+rVV10 without spin, by our plane-wave PAW DFT code. That relaxed each cell's atoms again at its volume, to 0.003 eV/Å, and found its force constants by perturbation theory, at 500 eV and Γ. They were interpolated to 4×4×4 wavevectors, with the long-ranged forces of the Born charges. A mode's diffusivity sums its couplings to the others by the heat flux, and we gave that sum's delta function a Gaussian's standard deviation of 1 to 1.1 meV, which is four spacings of the lower half of the modes. The modes have Bose–Einstein statistics, and the structure is frozen at every temperature. Anharmonicity, the long free paths of sound waves, any electrons' heat and a film's interfaces are left out.", "known_error": "It usually reads low, and it failed its check on films. For about 55 bulk oxide glasses at room temperature, it gave a median 0.8 of the measured value, and 0.65 to 1.1 for eight in ten. About a quarter of those were measured as diffusivities, which we multiplied by our own heat capacities. For 19 oxide and nitride films the median was 0.8 too, but that range was 0.5 to 1.6, and it predicted the changes between one laboratory's films no better than assuming none. In–Zn and In–Ga–Zn oxides read 0.45 to 0.75, and no oxide of Hf or Zr could be checked. Other temperatures are nearly unchecked, and the cold values can be much lower still, as Si₃N₄'s was at 100 K.", "numerical_tests": "In tests on three to fourteen oxide cells each, other k-points, a higher cutoff or HSE06 moved the value at 300 K by under 2%. Twice the atoms moved Al₂O₃'s by 2%, and SiO₂'s by −1 ± 8%. VASP's force constants, with our own sum, agreed within 3% in two cells.", "cautions": ["Some of these results are doubtful; see the notes after them."], "at_300_k_w_per_m_k": 0.785, "its_standard_error_over_the_cells": 0.01, "by_cell_at_300_k_w_per_m_k": {"1": 0.795, "2": 0.819, "3": 0.794, "4": 0.794, "5": 0.791, "6": 0.72}, "thermal_diffusivity_at_300_k_mm2_per_s": 0.314, "by_temperature_w_per_m_k": {"100 K": 0.434, "150 K": 0.574, "200 K": 0.671, "250 K": 0.738, "300 K": 0.785, "400 K": 0.843, "500 K": 0.875, "600 K": 0.894}, "notes_on_the_results": {"cautions": ["In cell 2, the Bragg reflections are near or over our limit for a glass, so there may be some crystalline order."]}}, "minimum_thermal_conductivity": {"method": "Cahill and Pohl's formula, for comparison, with the speeds of sound from Voigt's averages of VASP's r²SCAN+rVV10 elastic constants. For those a learned potential proposed how the ions follow a strain.", "known_error": "For about 75 oxides and nitrides, the value at 300 K was a median 1.0 times the measured one, and 0.7 to 1.6 for eight in ten. Such cells' Young's moduli average about a fifth under the measured ones, so the speeds are probably a tenth low.", "longitudinal_and_transverse_speeds_km_per_s": [5.25, 2.67], "at_300_k_w_per_m_k": 0.96, "at_high_temperature_w_per_m_k": 1.1}, "thermodynamics": {"method": "Our harmonic sums over the same r²SCAN+rVV10 modes of our DFT code, at constant volume.", "known_error": "They weren't checked against measurements. They leave out anharmonicity, expansion, the glass transition and the configurational entropy.", "heat_capacity_j_per_g_k": {"100 K": 0.176, "150 K": 0.259, "200 K": 0.324, "250 K": 0.373, "300 K": 0.409, "400 K": 0.455, "500 K": 0.481, "600 K": 0.497}, "vibrational_entropy_at_300_k_j_per_k_and_mole_of_atoms": 20.4, "zero_point_energy_mev_per_atom": 67.0}, "vibrations": {"method": "Our sums over the same harmonic r²SCAN+rVV10 modes and Allen–Feldman diffusivities of our DFT code, with the cells pooled. A participation ratio is 1 where all atoms share a mode's energy equally.", "known_error": "They weren't checked against measurements. In four cells of various glasses, VASP's wavenumbers agreed within about 5 cm⁻¹ (root mean square). So small a cell describes the lowest band poorly, and overstates a localised mode's participation ratio.", "columns": ["per cent of the modes", "their mean diffusivity in mm²/s", "per cent of the conductivity at 300 K", "their mean participation ratio at Γ", "per cent of the infrared intensity at Γ, by the Born charges of every cell"], "by_wavenumber_per_cm": {"0 to 50": [1.6, 0.903, 6.1, 0.21, 0.2], "50 to 100": [7.7, 0.503, 16.0, 0.27, 1.1], "100 to 150": [10.7, 0.419, 18.2, 0.32, 2.0], "150 to 200": [10.1, 0.37, 14.7, 0.39, 3.8], "200 to 250": [9.0, 0.309, 10.5, 0.4, 5.8], "250 to 300": [8.0, 0.246, 7.2, 0.38, 7.1], "300 to 350": [6.6, 0.199, 4.5, 0.34, 6.8], "350 to 400": [5.8, 0.202, 3.8, 0.27, 10.6], "400 to 450": [5.5, 0.235, 3.8, 0.25, 11.3], "450 to 500": [5.7, 0.231, 3.7, 0.25, 13.8], "500 to 550": [5.8, 0.234, 3.5, 0.25, 12.3], "550 to 600": [5.9, 0.222, 3.0, 0.23, 8.7], "600 to 650": [4.9, 0.22, 2.3, 0.21, 6.3], "650 to 700": [5.0, 0.171, 1.6, 0.17, 4.6], "700 to 750": [4.0, 0.119, 0.8, 0.12, 3.2], "750 to 800": [2.9, 0.065, 0.3, 0.07, 1.9], "800 to 850": [0.7, 0.015, 0.0, 0.03, 0.5], "850 to 900": [0.1, 0.003, 0.0, 0.01, 0.1]}}, "dielectric_response": {"method": "Perturbation theory in r²SCAN+rVV10 by our DFT code, on a shifted 2×2×2 mesh, with the ions' part from the harmonic modes at Γ. One soft mode can dominate that part in a cell, so these are medians over every cell.", "known_error": "These weren't themselves checked against measurements. In 356 oxide cells both constants were a median 2% above those of a method in VASP, whose static constant erred by about 25% against measured oxides. That one was 1.6 to 1.8 times too high for five of nine films with much La or Zr, and only 0.4 to 0.6 of the four highest measured constants, those of Nb₂O₅, SrTa₂O₆, LaLuO₃ and a bismuth borate.", "electronic_dielectric_constant": 4.03, "static_dielectric_constant": 13.4, "mean_born_charges_e": {"Ga": 2.98, "In": 3.3, "O": -2.06, "Sn": 3.98}}, "run_times": ["r²SCAN+rVV10 relaxation, perturbation theory with a field and Allen–Feldman sums in our DFT code, 6 runs (96 to 101 atoms): 500 to 756 s each on 16 vCPUs (AMD EPYC, Intel Xeon)."]}